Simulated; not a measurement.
{"formula": "K3NpO2F5", "space_group": "I4_1/a", "property": "a calculation that gave no result", "of": {"calculation": "a core-hole calculation", "settings": {"element": "Np", "functional": "hse06"}}, "method": {"name": "a core-hole calculation in HSE06, for the crystal as relaxed in r²SCAN", "program": "dft"}, "notes": ["The remaining notes are on the crystal's structure and ground state.", "A partly filled 5f shell has several states in r²SCAN, and a calculation can end in one that is up to 0.1 eV per atom above the lowest, with another gap and another ranking of the magnetic orders.", "The ground state's moments on neptunium are the spins alone, without the orbital moments that spin–orbit coupling brings. The real moments on neptunium, and their order, may be quite different, or they may vanish.", "r²SCAN puts the filled 5f levels of neptunium too high and the empty ones too low, so the real gap may be much wider than r²SCAN's, as it was by 1.5 to 2 eV in our tests of three dioxides.", "With spin–orbit coupling a gap in r²SCAN is usually too narrow, so it needn't be nearer the real one than the gap without.", "r²SCAN can choose the wrong magnetic order, or give one to a crystal that really has none."], "caution": "The crystal's structure or ground state is in some doubt; see the notes after the results.", "structure": {"origin_choice": 2, "cell": {"a": 9.099, "c": 18.008}, "sites": [["K", "4a", 0, 0.25, 0.125], ["K", "4b", 0, 0.25, 0.625], ["K", "16f", 0.207, 0.0141, 0.4853], ["Np", "8e", 0, 0.25, 0.3514], ["O", "16f", 0.0441, 0.4424, 0.8991], ["F", "8e", 0, 0.25, 0.4796], ["F", "16f", 0.0194, 0.3961, 0.2524], ["F", "16f", 0.0541, 0.4798, 0.3936]], "relaxed_in": "r²SCAN", "starting_structure": "a measured one from the Crystallography Open Database"}, "ground_state": {"method": "r²SCAN", "program": "dft", "energy_above_hull_meV_per_atom": 0, "magnetic_order": "ferromagnetic", "kind_of_order_is_decided_in_this_method": false}, "notes_on_the_results": {"notes": ["The DFT code gave no binding energy, since with the hole the supercell's moments or occupations changed by more than it allows for a hole.", "The remaining notes are on the crystal's structure and ground state.", "The magnetic order is undecided, since the lowest states are too close to rank with confidence.", "The ground state's band edges weren't searched for again with spin–orbit coupling, so its gap with that may be too wide."]}, "run_times": {"this_calculation": ["HSE06 single point (44 atoms, 16 k-points, spin-polarised): 23 min on 16 vCPUs (AMD EPYC).", "PBEsol+U DFPT permittivity and Born charges with their ground state (44 atoms, 32 k-points, spin-polarised): 37 min on 16 vCPUs (AMD EPYC).", "pydefect, image-charge correction: 2 s on 4 vCPUs (AMD EPYC).", "HSE06 ΔSCF core-level binding energy from a ground state and a core-hole run, with its final state rejected (44 atoms, 16 k-points, spin-polarised): 2.8 h on 32 vCPUs (AMD EPYC).", "Together these used 105 vCPU-hours."]}}